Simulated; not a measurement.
{"formula": "Tl2AgCuS2", "space_group": "Ibam", "property": "band gap", "method": {"name": "HSE06, without phonons or spin–orbit coupling, but for the values that name the coupling", "program": "dft", "known_error": "In our tests on 80 compounds of Cu or Ag, HSE06 missed the measured gap by 0.35 eV on average, and was usually too narrow."}, "notes": ["HSE06's band edges were sought on its k-mesh, at points where the ground state's bands lie at or near their edges, and where its own levels pointed to a narrower gap. So a place that symmetry doesn't fix is usually taken from those bands, and is only rough.", "The change that spin–orbit coupling makes to the gap is from HSE06 made self-consistent with it.", "Coordinates of k are in the reciprocal axes of the conventional cell."], "values": {"band_gap_eV": 0.94, "gap_type": "indirect", "valence_top_at": "near k = (0.32, 0.85, 0)", "conduction_bottom_at": "near k = (0.26, 0, 0.04)", "least_direct_gap_eV": 1.14, "least_direct_gap_at": "near k = (0.29, 0, 0)", "band_gap_with_spin_orbit_eV": 0.82, "least_direct_gap_with_spin_orbit_eV": 1.03}, "structure": {"cell": {"a": 5.738, "b": 15.912, "c": 5.727}, "sites": [["Tl", "8j", 0.2359, 0.1724, 0], ["Ag", "4a", 0, 0, 0.25], ["Cu", "4b", 0.5, 0, 0.25], ["S", "8j", 0.2129, 0.4057, 0]], "relaxed_in": "r²SCAN+rVV10", "starting_structure": "a calculated one from the Alexandria database"}, "ground_state": {"method": "r²SCAN+rVV10", "program": "dft", "energy_above_hull_meV_per_atom": 31, "band_gap_eV": 0.47, "band_gap_with_spin_orbit_eV": 0.36, "magnetic_order": "none"}, "run_times": {"this_property": ["HSE06 single point with band energies, 2 runs (12 atoms): 36 s (16 k-points, bands at 5 k-points) and 49 s (64 k-points, bands at 9 k-points) on 16 vCPUs (Intel Xeon).", "HSE06 single point (12 atoms, 64 k-points): 31 s on 16 vCPUs (Intel Xeon).", "HSE06+SOC single point with band energies (12 atoms, 16 k-points, bands at 5 k-points): 2.5 min on 16 vCPUs (Intel Xeon).", "Together these used 70 vCPU-minutes."]}}